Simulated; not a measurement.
{"formula": "Sr3ZnGa3", "space_group": "C2/m", "property": "electric field gradients and quadrupole couplings", "method": {"name": "r²SCAN", "program": "dft", "known_error": "In our tests on 74 crystals, 83 quadrupole couplings of various elements lay typically 10% from the measured ones, and within 25% four times in five, though small ones can be far off."}, "notes": ["The gradients are for atoms at rest. Vzz is the tensor's principal value of largest size. A coupling is the size of eQVzz/h, for the isotope's tabulated quadrupole moment Q (Stone, IAEA, INDC(NDS)-0833, 2021). A site's number counts its element's sites in the structure's order."], "caution": "Some of these results are doubtful; see the notes after them.", "values": {"sites": {"Sr1": {"Vzz_1e21_V_per_m2": 3.35, "asymmetry": 0.15, "isotope": "87Sr", "quadrupole_coupling_size_MHz": 24.7, "highest_NQR_line_MHz": 4.11}, "Sr2": {"Vzz_1e21_V_per_m2": 1.72, "asymmetry": 0.29, "isotope": "87Sr", "quadrupole_coupling_size_MHz": 12.7, "highest_NQR_line_MHz": 2.1}, "Sr3": {"Vzz_1e21_V_per_m2": -0.97, "asymmetry": 0.66, "isotope": "87Sr", "quadrupole_coupling_size_MHz": 7.17, "highest_NQR_line_MHz": 1.15}, "Zn": {"Vzz_1e21_V_per_m2": 4.81, "asymmetry": 0.08, "isotope": "67Zn", "quadrupole_coupling_size_MHz": 14.2, "highest_NQR_line_MHz": 4.25}, "Ga1": {"Vzz_1e21_V_per_m2": 4.37, "asymmetry": 0.04, "Vzz_axis": "at 72° to its shortest bond (to Ga)", "isotope": "69Ga", "quadrupole_coupling_size_MHz": 18.1, "highest_NQR_line_MHz": 9.04}, "Ga2": {"Vzz_1e21_V_per_m2": 4.0, "asymmetry": 0.79, "Vzz_axis": "at 73° to its shortest bond (to Ga)", "isotope": "69Ga", "quadrupole_coupling_size_MHz": 16.5, "highest_NQR_line_MHz": 9.1}, "Ga3": {"Vzz_1e21_V_per_m2": -2.39, "asymmetry": 0.16, "Vzz_axis": "at 30° to its shortest bond (to Ga)", "isotope": "69Ga", "quadrupole_coupling_size_MHz": 9.87, "highest_NQR_line_MHz": 4.95}}}, "structure": {"cell": {"a": 11.264, "b": 4.737, "c": 15.689, "beta": 112.02}, "sites": [["Sr", "4i", 0.0537, 0, 0.3879], ["Sr", "4i", 0.1051, 0, 0.9228], ["Sr", "4i", 0.26, 0, 0.2322], ["Zn", "4i", 0.2445, 0, 0.6067], ["Ga", "4i", 0.3736, 0, 0.4586], ["Ga", "4i", 0.4035, 0, 0.9214], ["Ga", "4i", 0.4421, 0, 0.769]], "relaxed_in": "r²SCAN", "starting_structure": "a guess, made by putting other elements into a known structure and scaling its cell"}, "ground_state": {"method": "r²SCAN", "program": "dft", "energy_above_hull_meV_per_atom": 33, "magnetic_order": "none"}, "notes_on_the_results": {"notes": ["By Löwdin's projections, Ga1's p orbital along the axis of Vzz holds 0.82 electrons, and the two across it 0.88 each on average; Ga2's p orbital along the axis of Vzz holds 0.76 electrons, and the two across it 0.80 each on average; Ga3's p orbital along the axis of Vzz holds 0.85 electrons, and the two across it 0.85 each on average. These counts move charge from anions to cations, so they compare only between sites with like neighbours, and to about 0.03 electron. In our tests an imbalance of under 0.2 electron followed the gradient poorly.", "At Sr1, Sr2, Sr3 and Zn, a coarser mesh of k-points may change the gradient by up to a quarter, or by 0.04 × 10²¹ V/m² where it is small.", "The remaining notes are on the crystal's structure and ground state.", "The crystal's relaxation moved far from the starting structure."]}, "run_times": {"this_property": ["r²SCAN single point with electric field gradients, 2 runs (14 atoms): 15 s (288 k-points) and 47 s (540 k-points) on 16 vCPUs.", "r²SCAN single point (14 atoms, 288 k-points): 33 s on 16 vCPUs (AMD EPYC).", "Together these used 25 vCPU-minutes."]}}